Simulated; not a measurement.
{"formula": "Ce4MnBr5", "space_group": "C2/m", "property": "magnetic ground state among collinear orders", "method": {"name": "r²SCAN+rVV10", "program": "dft", "known_error": "On compounds of Ce, Yb and the actinides in our tests, it told rightly whether a magnet has a net moment or is an antiferromagnet in 29 of 41, and gave moments to 30 of 43 that have no magnetic order. Its competing phases and elements may have used any of our builds. Put on one zero, their energies agreed within 0.13 meV per atom in nine of ten, but about one magnetic run in fifty ended in another state."}, "notes": ["The moments are spins alone, and a site's is that within a sphere whose radius is about 0.4 of its atom's shortest bond.", "A label such as Ce1 counts that element's sites, in the structure's order.", "r²SCAN leaves the 4f electron of trivalent Ce at the Fermi level, which can make an insulator a metal. A partly filled 4f shell has several states in r²SCAN, and a calculation can end in one that is up to 0.1 eV per atom above the lowest.", "Beside the open 4f shell of trivalent Ce, Eu or Yb, the gap in r²SCAN+rVV10 usually opens at the 4f levels, and was 4 to 8 times too narrow in our tests on five oxides.", "The moment on Ce is the spin alone, without the orbital moment, which opposes the spin and is usually larger."], "caution": "Some of these results are doubtful; see the notes after them.", "values": {"magnetic_order": "antiferromagnetic", "kind_of_order_is_decided_in_this_method": true, "net_moment_μB_per_formula_unit": 0.0, "site_moments_μB": {"Ce1": [1.05, -1.05], "Ce2": [1.08, -1.08], "Mn": [2.3, -2.3]}, "list_of_orders": [{"order": "the ground state's order (spins opposed in all of the Mn–Mn pairs at 4.25 Å, half of the Ce1–Ce2 pairs at 3.87 Å, none at 6.29 Å and all of the Ce1–Mn pairs at 2.41 Å)", "energy_meV_per_magnetic_atom": -68}, {"order": "spins opposed in all of the Mn–Mn pairs at 4.25 Å, half of the Ce1–Ce2 pairs at 3.87 Å, all at 6.29 Å and all of the Ce1–Mn pairs at 2.41 Å", "energy_meV_per_magnetic_atom": -68}, {"order": "spins opposed in none of the Mn–Mn pairs at 4.25 Å, all of the Ce1–Ce2 pairs at 3.87 Å, all at 6.29 Å and none of the Ce1–Mn pairs at 2.41 Å (0.9 μB on Mn)", "energy_meV_per_magnetic_atom": -5.8}, {"order": "parallel spins (0.2 μB on Mn)", "energy_meV_per_magnetic_atom": 0}]}, "structure": {"cell": {"a": 17.889, "b": 4.247, "c": 9.03, "beta": 108.14}, "sites": [["Ce", "4i", 0.1416, 0, 0.0709], ["Ce", "4i", 0.5105, 0, 0.2491], ["Mn", "2a", 0, 0, 0], ["Br", "2c", 0, 0, 0.5], ["Br", "4i", 0.3328, 0, 0.1595], ["Br", "4i", 0.3163, 0, 0.6726]], "relaxed_in": "r²SCAN+rVV10", "starting_structure": "a calculated one from the Alexandria database"}, "ground_state": {"method": "r²SCAN+rVV10", "program": "dft", "energy_above_hull_meV_per_atom": 66}, "notes_on_the_results": {"notes": ["By their coarse meshes of k-points, the list's energies can be several meV off.", "Mn spins are opposed in all of the Mn–Mn pairs at 4.25 Å. Ce spins are opposed in half of the Ce1–Ce2 pairs at 3.87 Å and in half at 3.92 Å.", "This is the lowest state found from 44 collinear starts. The list's distances and energies, per Ce or Mn atom, are from rougher runs with fewer k-points, on one structure close to the final one. With the two compared states relaxed and with the full k-points, this state lies 36 meV per Ce or Mn atom below the state that parallel spins led to. Some spins of a parallel start turned over by themselves, so there is no relaxed parallel state to compare with. The list leaves out further states, from −1.7 up. In the list, the states at −5.8 and 0 are metals.", "In its magnetic order, a distortion strains the crystal by up to 0.3% and shifts atoms by up to 0.02 Å, which is averaged out in the structure that is given."]}}